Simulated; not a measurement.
{"formula": "CsHSO4", "space_group": "P2_1/c", "property": "electric field gradients and quadrupole couplings", "method": {"name": "r²SCAN", "program": "dft", "known_error": "In our tests on 74 crystals, 83 quadrupole couplings of various elements lay typically 10% from the measured ones, and within 25% four times in five, though small ones can be far off."}, "notes": ["The gradients are for atoms at rest. Vzz is the tensor's principal value of largest size. A coupling is the size of eQVzz/h, for the isotope's tabulated quadrupole moment Q (Stone, IAEA, INDC(NDS)-0833, 2021). A site's number counts its element's sites in the structure's order.", "Our tests had no ²H. Where water or a CH₃, NH₃ or NH₄ group turns, a measured coupling is an average, and can be far smaller.", "The remaining notes are on the crystal's structure and ground state.", "The gap in r²SCAN is typically 20 to 30% too narrow, by our tests."], "caution": "Some of these results are doubtful; see the notes after them.", "structure": {"cell": {"a": 7.783, "b": 8.172, "c": 7.732, "beta": 110.61}, "sites": [["Cs", "4e", 0.2147, 0.1292, 0.2088], ["H", "4e", 0.3701, 0.7049, 0.9529], ["S", "4e", 0.2479, 0.6316, 0.2216], ["O", "4e", 0.1025, 0.7507, 0.142], ["O", "4e", 0.1951, 0.0014, 0.8167], ["O", "4e", 0.3323, 0.5729, 0.0901], ["O", "4e", 0.4134, 0.727, 0.368]], "relaxed_in": "r²SCAN", "starting_structure": "a measured one from the Crystallography Open Database"}, "values": {"sites": {"Cs": {"Vzz_1e21_V_per_m2": -2.54, "asymmetry": 0.88, "isotope": "133Cs", "quadrupole_coupling_size_MHz": 0.211, "highest_NQR_line_MHz": 0.041}, "H": {"Vzz_1e21_V_per_m2": 2.57, "asymmetry": 0.15, "isotope": "2H", "quadrupole_coupling_size_MHz": 0.177, "highest_NQR_line_MHz": 0.14}, "S": {"Vzz_1e21_V_per_m2": 5.64, "asymmetry": 0.28, "isotope": "33S", "quadrupole_coupling_size_MHz": 9.46, "highest_NQR_line_MHz": 4.79}, "O1": {"Vzz_1e21_V_per_m2": 12.7, "asymmetry": 0.13, "Vzz_axis": "towards a neighbouring S", "isotope": "17O", "quadrupole_coupling_size_MHz": 7.88, "highest_NQR_line_MHz": 2.36}, "O2": {"Vzz_1e21_V_per_m2": 12.8, "asymmetry": 0.13, "Vzz_axis": "towards a neighbouring S", "isotope": "17O", "quadrupole_coupling_size_MHz": 7.91, "highest_NQR_line_MHz": 2.36}, "O3": {"Vzz_1e21_V_per_m2": 13.2, "asymmetry": 0.06, "Vzz_axis": "towards a neighbouring S", "isotope": "17O", "quadrupole_coupling_size_MHz": 8.2, "highest_NQR_line_MHz": 2.46}, "O4": {"Vzz_1e21_V_per_m2": 14.5, "asymmetry": 0.91, "Vzz_axis": "at 47° to the line to its nearest atom, an H", "isotope": "17O", "quadrupole_coupling_size_MHz": 9.0, "highest_NQR_line_MHz": 2.41}}}, "ground_state": {"method": "r²SCAN", "program": "dft", "energy_above_hull_meV_per_atom": 0, "magnetic_order": "none"}, "notes_on_the_results": {"notes": ["By Löwdin's projections, O2's p orbital along the axis of Vzz holds 1.44 electrons, and the two across it 1.76 each on average; O3's p orbital along the axis of Vzz holds 1.44 electrons, and the two across it 1.77 each on average; O4's p orbital along the axis of Vzz holds 1.39 electrons, and the two across it 1.78 each on average. These counts move charge from anions to cations, so they compare only between sites with like neighbours, and to about 0.03 electron. In our tests such counts followed large changes of a gradient, but not always those of about 10%.", "Where the asymmetry is near 1, Vzz's sign and axis say little."]}, "run_times": {"this_property": ["r²SCAN single point with electric field gradients (28 atoms, 90 k-points): 11 s on 16 vCPUs (AMD EPYC).", "r²SCAN single point (28 atoms, 90 k-points): 18 s on 16 vCPUs (AMD EPYC).", "Together these used 7.7 vCPU-minutes."]}}